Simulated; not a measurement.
{"formula": "Hf2PdGa2", "space_group": "P4/mbm", "property": "relaxed structure and formation energy", "method": {"name": "r²SCAN", "program": "dft", "known_error": "On alloys and other crystals with few anions or none in our tests, it missed measured formation enthalpies by 0.05 eV per atom and volumes by 1.5% on average. Its competing phases and elements may have used any of our builds. Put on one zero, their energies agreed within 0.13 meV per atom in nine of ten, but about one magnetic run in fifty ended in another state."}, "notes": ["A learned potential took the relaxation's first steps, and DFT finished it. No distortion of lower symmetry was looked for, except any that an order of spins or orbitals brings, so the crystal may be unstable against one.", "In our tests the cohesive energies of 22 transition metals missed by 0.4 eV per atom on average, and a compound carries its elements' errors in proportion.", "The states at the Fermi level are averaged over about 0.1 eV.", "The formation energy is relative to hcp Hf, fcc Pd (ferromagnetic in r²SCAN, unlike the real metal; the moments lower that metal by about 10 meV per Pd atom) and α-Ga.", "Our list of phases has no other structure of this formula, so none was compared."], "values": {"formation_energy_eV_per_atom": -0.692, "energy_above_hull_meV_per_atom": 3, "cohesive_energy_eV_per_atom": 5.19, "band_gap_eV": 0.0, "states_at_fermi_level_per_eV_per_atom": 0.36, "unenhanced_sommerfeld_coefficient_mJ_per_K2_per_mol_of_atoms": 0.84, "density_g_per_cm3": 11.46, "volume_Å3_per_atom": 17.47, "magnetic_order": "none", "formation_energy_with_spin_orbit_eV_per_atom": -0.691, "band_gap_with_spin_orbit_eV": 0.0, "states_at_fermi_level_with_spin_orbit_per_eV_per_atom": 0.35, "dimensions_of_bonding": 3, "is_polar": false, "nearest_neighbours_Å": {"Ga–Ga": 2.5, "Pd–Ga": 2.52, "Hf–Ga": 2.73}, "neighbours": {"Hf": "6 Ga (2 at 2.73 and 4 at 2.88 Å), 5 Hf (1 at 3.12 and 4 at 3.41 Å) and 4 Pd at 3.18 Å", "Pd": "4 Ga at 2.52 Å and 8 Hf at 3.18 Å [cuboctahedron]", "Ga": "1 Ga at 2.50 Å, 2 Pd at 2.52 Å and 6 Hf (2 at 2.73 and 4 at 2.88 Å)"}, "lowest_mixture_of_other_formulas": [{"formula": "HfPdGa", "space_group": "P2_1/m", "share_of_atoms": 0.6, "formation_energy_eV_per_atom": -0.755, "structure_is_by_analogy": true}, {"formula": "HfGa", "space_group": "I4_1/amd", "share_of_atoms": 0.4, "formation_energy_eV_per_atom": -0.604, "structure_is_by_analogy": true}], "energy_above_that_mixture_meV_per_atom": 3}, "structure": {"cell": {"a": 6.498, "c": 4.138}, "sites": [["Hf", "4g", 0.1698, 0.6698, 0], ["Pd", "2b", 0, 0, 0.5], ["Ga", "4h", 0.3639, 0.8639, 0.5]], "relaxed_in": "r²SCAN", "before_relaxation": {"source": "a calculated one from the Alexandria database", "space_group": "P4/mbm", "cell": {"a": 6.554, "c": 4.147}, "sites": [["Hf", "4g", 0.1694, 0.6694, 0], ["Pd", "2b", 0, 0, 0.5], ["Ga", "4h", 0.3634, 0.8634, 0.5]]}}, "notes_on_the_results": {"notes": ["The values with spin–orbit coupling rest on a further run, with no atom moved. All the others leave it out. The coupling's change in the states at the Fermi level is only rough, above all near a band's edge, since its tetrahedra aren't corrected for the bands' curvature.", "The hull is built from a list of measured and predicted phases of these elements, in the same method. Most of those were relaxed by a learned potential and then loosely by DFT, which in a few left the potential's cell as it was. Where a further search of such a phase's structure and magnetic order ended lower and lowers the hull, that result counts.", "The HfPdGa in the mixture lies 5 meV per atom below a measured form, which is in space group P-62c (COD 8102958).", "The HfGa in the mixture lies 29 meV per atom below a measured form, which is in space group Pbcm (COD 1522450).", "The relaxed crystal is itself among the listed phases, one from Alexandria.", "No lower state came from starting with parallel spins."]}, "run_times": {"relaxation_and_ground_state": ["The learned potential PET-MAD, first guess at the structure, which DFT may not use (10 atoms): 17 s on 4 vCPUs (AMD EPYC).", "r²SCAN single point, 5 runs (10 atoms): from 9 s (180 k-points, light settings) to 20 s (504 k-points) on 4 vCPUs (AMD EPYC), summing to 73 s.", "r²SCAN relaxation (10 atoms, 216 k-points, 6 steps): 25 s on 4 vCPUs (AMD EPYC).", "r²SCAN single point with band energies (10 atoms, 250 k-points, bands at 138 k-points): 12 s on 16 vCPUs (AMD EPYC).", "r²SCAN single point with density of states (10 atoms, 175 k-points, 1,400-point k-mesh for the density of states): 11 s on 16 vCPUs (AMD EPYC).", "r²SCAN+SOC single point with density of states (10 atoms, 175 k-points, 1,400-point k-mesh for the density of states): 34 s on 16 vCPUs (AMD EPYC).", "Together these used 23 vCPU-minutes."]}}